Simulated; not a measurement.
{"formula": "La3CuSnS7", "space_group": "P6_3", "property": "dielectric response", "method": {"name": "r²SCAN perturbation theory, at 0 K", "program": "dft"}, "notes": ["Our six compounds of Cu had electronic permittivities 15 to 38% too high.", "The indices and the reflectance, at normal incidence, hold well below the gap and above the vibrations, and the polarisability is by Clausius and Mossotti's relation. A single permittivity is a mean over directions, and the single index and the reflectance follow from the mean electronic permittivity. The principal indices are listed lowest first, and the birefringence is their spread.", "Tensors have x along a and y in the plane of a and b, and a Born tensor is that of the atom at its site's listed position, with a row for each direction of the field. An element's sites are numbered in the structure's order.", "The listed frequencies are harmonic, at Γ and transverse, with each degenerate set given once. Stability away from Γ wasn't calculated.", "The static permittivity is for a cell that keeps its shape, so it leaves out any part from a piezoelectric strain.", "The values leave out spin–orbit coupling.", "The remaining notes are on the crystal's structure and ground state.", "r²SCAN puts Cu's and Ag's filled d levels too high, so such a compound's gap is typically 0.6 to 1.1 eV too narrow, and can close."], "caution": "Some of these results are doubtful; see the notes after them.", "values": {"static_permittivity": 16.3, "electronic_permittivity": 6.78, "ionic_permittivity": 9.55, "refractive_index": 2.6, "principal_refractive_indices": [2.57, 2.622, 2.622], "birefringence": 0.051, "reflectance_below_the_gap": 0.198, "electronic_polarisability_Å3_per_formula_unit": 44.6, "static_permittivity_tensor": [[14.8, 0, 0], [0, 14.8, 0], [0, 0, 19.3]], "electronic_permittivity_tensor": [[6.87, 0, 0], [0, 6.87, 0], [0, 0, 6.61]], "born_charges_e": [{"site": "La", "mean": 4.22, "tensor": [[3.64, -0.21, 0.36], [-0.09, 5.26, 0.53], [0.21, -0.08, 3.78]]}, {"site": "Cu", "mean": 0.23, "tensor": [[0.18, -0.02, 0], [0.02, 0.18, 0], [0, 0, 0.35]]}, {"site": "Sn", "mean": 3.24, "tensor": [[3.09, 0.15, 0], [-0.15, 3.09, 0], [0, 0, 3.55]]}, {"site": "S1", "mean": -2.29, "tensor": [[-2.13, -0.03, 0], [0.03, -2.13, 0], [0, 0, -2.61]]}, {"site": "S2", "mean": -2.27, "tensor": [[-2.59, 0.23, 0.19], [0.32, -2.38, -0.2], [0.36, -0.1, -1.83]]}, {"site": "S3", "mean": -2.35, "tensor": [[-3.02, -0.12, 0.09], [-0.26, -1.66, -0.19], [0.02, -0.16, -2.38]]}], "infrared_active_frequencies_cm-1": [46, 67, 73, 89, 109, 112, 125, 151, 151, 166, 177, 183, 190, 213, 224, 237, 284, 290, 302, 342, 343, 385], "permittivity_that_each_adds": [0.75, 0.93, 0.01, 0.19, 0.4, 0.3, 0.8, 1.33, 0.17, 0.12, 0.27, 0.04, 1.26, 0.42, 2.07, 0.0, 0.19, 0.02, 0.01, 0.18, 0.0, 0.09], "other_optical_frequencies_cm-1": [70, 73, 78, 79, 90, 95, 109, 119, 134, 138, 171, 173, 187, 193, 207, 228, 232, 256, 269, 281, 303, 344, 353, 385], "highest_polar_longitudinal_frequency_cm-1": 395}, "structure": {"cell": {"a": 10.334, "c": 6.137}, "sites": [["La", "6c", 0.1352, 0.3569, 0], ["Cu", "2a", 0, 0, 0.0492], ["Sn", "2b", "1/3", "2/3", 0.4246], ["S", "2b", "1/3", "2/3", 0.8091], ["S", "6c", 0.0917, 0.5743, 0.2602], ["S", "6c", 0.0962, 0.2489, 0.5345]], "relaxed_in": "r²SCAN", "starting_structure": "a calculated one from the Materials Project"}, "ground_state": {"method": "r²SCAN", "program": "dft", "energy_above_hull_meV_per_atom": 0, "magnetic_order": "none"}, "notes_on_the_results": {"notes": ["The k-mesh may be coarse for the vibrations. It wasn't refined further, since a small error in their forces would change the static permittivity by under 4%.", "Of the 9.55 that the ions add to the mean permittivity, 2.07 comes from the vibration at 224 cm⁻¹ (kinetic energy 86% S), 1.33 from that at 151 cm⁻¹ (59% S, 27% La and 14% Cu) and 1.26 from that at 190 cm⁻¹ (90% S). The lowest vibration that adds 0.1 or more is at 46 cm⁻¹ (76% La and 16% S), and adds 0.75. The polar vibrations' mean frequency, weighted by what each adds and taken over inverse squares, is 105 cm⁻¹.", "The lowest optical vibration's kinetic energy is 76% La and 16% S, and the highest one's 81% S and 19% Sn."], "on_the_method": {"known_error": "In our tests against measurements, in r²SCAN, electronic permittivities over 5, in transition metals' compounds, were typically 16% too high (12 crystals), and static ones under 20 in those compounds were 13% off (10, mostly measured at room temperature)."}}, "run_times": {"this_property": ["r²SCAN DFPT Γ-point phonons, permittivity and Born charges with their ground state (24 atoms, 45 k-points, further k-points of its own for the field's response): 3.3 min on 16 vCPUs (AMD EPYC)."]}}